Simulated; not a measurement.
{"formula": "MgInGa", "space_group": "P-62m", "property": "Bader charges", "method": {"name": "r²SCAN, with Bader's analysis of the density", "program": "our DFT code", "known_error": "In our tests on over 100 crystals, our DFT code's and VASP's mean charges of an element differed by 0.01 e in the median, and by about 0.3 e at most, in perchlorates, where our DFT code's match a calculation with all the electrons."}, "notes": ["Sites are numbered by element in the order of the structure's list, and are given only where an element's atoms differ by 0.05 e or more.", "A Bader charge is not an oxidation state: in a salt it's usually smaller, and in an alloy it also counts how the atoms share the space.", "Our own script averages the atoms' charges, and gives any maximum of the density on a bond between two like atoms of a non-metal or metalloid to those atoms.", "Electrons between the atoms, as in an electride, count as an atom's unless the density has a maximum there."], "values": {"mean_charges_e": {"Mg": 1.5, "In": -0.15, "Ga": -1.35}, "charges_of_unlike_sites_e": {"Ga1": -1.91, "Ga2": -1.07}, "mean_basin_volumes_Å3": {"Mg": 7.3, "In": 27.4, "Ga": 29.5}}, "structure": {"cell": {"a": 7.362, "c": 4.105}, "sites": [["Mg", "3f", 0.2589, 0, 0], ["In", "3g", 0.6057, 0, 0.5], ["Ga", "1b", 0, 0, 0.5], ["Ga", "2c", "1/3", "2/3", 0]], "relaxed_in": "r²SCAN", "starting_structure": "a calculated one from the Alexandria database"}, "ground_state": {"method": "r²SCAN", "program": "our DFT code", "energy_above_hull_meV_per_atom": 69, "magnetic_order": "none"}, "notes_on_the_results": {"notes": ["The remaining notes are on the crystal's structure and ground state.", "The crystal lies 69 meV per atom above another structure of this formula, one from Alexandria in space group F-43m."]}, "run_times": {"this_property": ["Our DFT code, r²SCAN single point with Bader charges (9 atoms, 588 k-points): 42 s on 4 vCPUs (Intel Xeon)."]}}